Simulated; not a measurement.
{"formula": "Na3WF7", "space_group": "Cm", "property": "magnetic ordering temperature, exchange couplings and magnons", "method": {"name": "r²SCAN+U (U = 3 eV on W) fit to collinear orders' energies, with a classical Monte Carlo", "program": "The DFT code and UppASD 6.0.2", "known_error": "On oxides and fluorides with a U it was mostly too low, and came within a quarter of the measured ordering temperature for 7 of 9 in our first test but only 1 of 11 in a second, where it gave 0.1 to 2 times the measured one, and it was far too high for a ferromagnetic iodide."}, "notes": ["These values belong to the calculated collinear order, which may well not be the real one, and another order would have others.", "The couplings are from the energies of collinear orders, with the relaxed crystal held. 10 runs were made, in cells of up to 22 atoms. The k-meshes have 30 to 36 points.", "They are fitted to E = −Σ J e·e over pairs of unit vectors, so a positive J favours parallel spins. There are 5 couplings, out to 7.5 Å, which take in those of longer bonds. They have as many terms as there are energies, so nothing tests the fit.", "The Curie–Weiss temperature is much rougher than an ordering temperature, and can have the wrong sign where couplings compete.", "A coupling's neighbours are the number of such pairs that an atom of its first site has, on average.", "With the same couplings, quantum spins S would have mean-field and Curie–Weiss temperatures (S + 1)/S times as large as these classical ones.", "With a U the couplings and magnons may still be too strong. Classical spins order too low, which can hide that in the temperature.", "The values leave out spin–orbit coupling.", "The remaining notes are on the crystal's structure and ground state.", "The gap in r²SCAN+U may be too narrow, but a U on Mo or W can also open a gap in a crystal that is really a metal.", "The magnetic orders were compared without spin–orbit coupling, which is strong on W, and can change which is lowest.", "r²SCAN+U can choose the wrong magnetic order, or give one to a crystal that really has none."], "caution": "The crystal's structure or ground state is in some doubt; see the notes after the results.", "structure": {"cell": {"a": 7.501, "b": 7.772, "c": 6.09, "beta": 124.03}, "sites": [["Na", "2a", 0, 0, 0], ["Na", "4b", 0.0264, 0.2718, 0.5683], ["W", "2a", 0.4753, 0, 0.0315], ["F", "2a", 0.1485, 0, 0.7601], ["F", "2a", 0.3575, 0, 0.2674], ["F", "2a", 0.6585, 0, 0.8812], ["F", "4b", 0.1766, 0.3318, 0.3098], ["F", "4b", 0.3952, 0.2304, 0.8357]], "relaxed_in": "r²SCAN+U (U = 3 eV on W)", "starting_structure": "a calculated one from the Alexandria database"}, "values": {"curie_temperature_K": 0.38, "mean_field_temperature_K": 0.57, "curie_weiss_temperature_K": 0.57, "model_keeps_the_order": true, "magnon_bandwidth_meV": 0.29, "spin_wave_stiffness_meV_Å2": 0.59, "exchange_stiffness_pJ_per_m": 0.0, "mean_spins_with_what_they_induce_μB": {"W": 2.0}, "chief_couplings": [{"pair": "W–W", "distance_Å": 5.4, "neighbours": 4, "J_meV": 0.03}, {"pair": "W–W", "distance_Å": 6.09, "neighbours": 2, "J_meV": 0.0}, {"pair": "W–W", "distance_Å": 6.38, "neighbours": 4, "J_meV": 0.0}, {"pair": "W–W", "distance_Å": 6.5, "neighbours": 2, "J_meV": 0.0}, {"pair": "W–W", "distance_Å": 7.5, "neighbours": 2, "J_meV": 0.0}]}, "ground_state": {"method": "r²SCAN+U", "program": "dft", "energy_above_hull_meV_per_atom": 0, "magnetic_order": "ferromagnetic", "kind_of_order_is_decided_in_this_method": false}, "notes_on_the_results": {"notes": ["All of one atom's couplings add up to: W +0.15 meV.", "In the model this order is stable against every small turn, so no spiral, canting or other order lies lower.", "The magnons are from linear spin-wave theory without anisotropy. Their stiffness is the geometric mean of three principal values that run from 0.18 to 1.1 meV Å².", "The remaining notes are on the crystal's structure and ground state.", "The magnetic order is undecided, since the lowest states are too close to rank with confidence.", "The gap depends on the order: in r²SCAN+U and on the same k-points, another state, with opposed spins and no net moment, has a gap that is 0.05 eV wider."]}, "run_times": {"this_property": ["r²SCAN+U single point, 6 runs (22 atoms, spin-polarised): from 19 s (36 k-points) to 51 s (30 k-points) on 4 vCPUs (Intel Xeon), summing to 3.3 min.", "r²SCAN+U single point, 4 runs (22 atoms, 32 k-points, spin-polarised): 16 to 21 s each on 16 vCPUs (Intel Xeon), summing to 78 s.", "UppASD, classical Heisenberg Monte Carlo temperature scan with the model's ground state and spin waves (1 spin and 7 couplings per cell, supercells of some thousands of spins): 30 s on 16 vCPUs (AMD EPYC).", "Together these used 42 vCPU-minutes."]}}